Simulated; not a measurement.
{"formula": "Cs2IrS2", "space_group": "Immm", "property": "band gap", "method": {"name": "HSE06, without phonons or spin–orbit coupling", "program": "dft", "known_error": "In our tests HSE06 left no gap in two magnets that are measured to have one of about 1 eV or more."}, "notes": ["The calculation keeps the crystal's symmetry, so it could miss a gap that needs orbitals or charges to order, or atoms to pair.", "An atomic sphere holds only a third to three quarters of a 4d or 5d ion's spin."], "caution": "Some of these results are doubtful; see the notes after them.", "structure": {"cell": {"a": 3.677, "b": 7.398, "c": 10.368}, "sites": [["Cs", "4i", 0, 0, 0.312], ["Ir", "2b", 0, 0.5, 0.5], ["S", "4g", 0, 0.1971, 0]], "relaxed_in": "r²SCAN+rVV10", "starting_structure": "a calculated one from the Alexandria database"}, "values": {"band_gap_eV": 0.0, "sizes_of_the_largest_moments_within_atomic_spheres_μB": {"Ir": 0.55, "S": 0.1}}, "ground_state": {"method": "r²SCAN+rVV10", "program": "dft", "energy_above_hull_meV_per_atom": 50, "band_gap_eV": 0.0, "band_gap_with_spin_orbit_eV": 0.0, "magnetic_order": "antiferromagnetic", "kind_of_order_is_decided_in_this_method": false}, "notes_on_the_results": {"notes": ["The bands touch, cross or nearly do, so any gap is under 0.05 eV.", "The band edges aren't followed once the gap has closed, so how far the bands overlap or have crossed is unknown.", "HSE06's result is from a start with a U on the d or f orbitals (but none in the result), which ends 16 meV per atom below the usual start, with no atom moved.", "HSE06's run for the gap ends with other moments than the ground state's: the moment on one Ir goes from 0.08 to 0.55 μB.", "The remaining notes are on the crystal's structure and ground state.", "The magnetic order is undecided, since the lowest states are too close to rank with confidence. DFT often gives a metal weak moments that the real one lacks, so this one's may not be real."]}, "run_times": {"this_property": ["HSE06 single point with band energies, 4 runs (10 atoms, 72 k-points, spin-polarised): from 77 s (bands at 14 k-points) to 98 s (bands at 13 k-points) on 16 vCPUs (Intel Xeon), summing to 5.6 min.", "PBEsol+U single point (10 atoms, 8 k-points, spin-polarised): 9 s on 4 vCPUs (Intel Xeon).", "HSE06 single point (10 atoms, 72 k-points, spin-polarised): 31 s on 16 vCPUs (Intel Xeon).", "Together these used 98 vCPU-minutes."]}}